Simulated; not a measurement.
{"formula": "YbCu3Mn4O12", "space_group": "Im-3", "property": "orbital make-up of the electronic states", "method": {"name": "r²SCAN+U (U = 3 eV on Cu and 1.7 eV on Mn), with Löwdin's projections of the states", "program": "our DFT code", "known_error": "In our tests on eleven compounds of Cr to Ni, VASP's U, which acts on other orbitals than our DFT code's, gave the d states 1 to 9 points more of the valence edge, in one made the lowest empty state another band's, and moved the d states' centre up by up to 0.4 eV and the anion's p down by up to 0.6 in the five where those were compared, while another choice of orbitals often changes a share by 10 to 60% of itself."}, "notes": ["Our DFT code projects the states on free atoms' orbitals, made orthogonal by Löwdin's method, and our own script averages over energy, so counts and shares are approximate.", "A shell's centre is the mean energy of the middle 80% of its filled states, over all its element's atoms, and its marks are the means around their 10% and 90% points. Its count includes its share of the bonds, so a formally empty shell has one too.", "What a shell has below the lowest energy that is counted, as in the 2s bands of N, O and F, is left out, so its count can be short.", "Energies are from the Fermi level, and states are counted down to −12 eV. A shell may have gaps between its marks, so its centre is a mean and needn't be a level. Weight in a distant band can pull a mark far out, and the centre too.", "The U lowers the filled states of the shell that it acts on and raises the empty ones, so these figures depend on its size.", "Densities of states are of both spins, and are converged to about 5%, except beside narrow peaks and in dips. Those at the Fermi level are averaged over about 0.1 eV, so beside a steep edge they take in its tail.", "The rest of the states lies in shells that aren't named, such as most elements' outer s, or in no orbital, as between the atoms. Most metals' empty p shells aren't projected on, so their neighbours' counts and shares take in part of that weight.", "The d shell of Yb is wide enough to take in part of the neighbours' states, so its weight in the filled states and at the Fermi level can be too high.", "These states are calculated without spin–orbit coupling, which would split Yb 4f.", "The remaining notes are on the crystal's structure and ground state.", "r²SCAN binds trivalent Yb too weakly, by about 0.6 eV for each Yb atom beyond its usual error, and divalent YbCl₂ by 0.4, in our tests against measurement. It also puts Yb's filled 4f levels too high, which narrows the gap of a compound of divalent Yb or closes it.", "r²SCAN+U can choose the wrong magnetic order, or give one to a crystal that really has none."], "caution": "The crystal's structure or ground state is in some doubt; see the notes after the results.", "values": {"filled_shells": {"Yb 5d": {"electrons_per_atom": 1.0, "centre_eV": -4.57, "lower_mark_eV": -7.2, "upper_mark_eV": -2.0}, "Yb 4f": {"electrons_per_atom": 13.2, "centre_eV": -1.74, "lower_mark_eV": -2.6, "upper_mark_eV": -0.9}, "Cu 3d": {"electrons_per_atom": 9.2, "centre_eV": -4.31, "lower_mark_eV": -6.6, "upper_mark_eV": -2.6}, "Mn 3d": {"electrons_per_atom": 4.8, "centre_eV": -5.04, "lower_mark_eV": -7.2, "upper_mark_eV": -2.2}, "O 2p": {"electrons_per_atom": 5.0, "centre_eV": -4.21, "lower_mark_eV": -6.9, "upper_mark_eV": -1.7}}, "states_at_the_fermi_level_per_eV_per_atom": 0.31, "mean_states_per_eV_per_atom_in_ranges_from_the_fermi_level": {"−1.5 to 0 eV": 0.27, "−0.3 to 0 eV": 0.15, "0 to 0.3 eV": 0.27, "0 to 1.5 eV": 0.21}, "shares_at_the_fermi_level_percent": {"Yb 4f": 60, "Mn 3d": 20, "O 2p": 16, "Cu 3d": 1, "the rest": 4}, "states_at_the_fermi_level_per_eV_per_atom_of_its_element": {"Yb 5d": 0.004, "Yb 4f": 3.73, "Cu 3d": 0.023, "Mn 3d": 0.31, "O 2p": 0.081}}, "structure": {"cell": {"a": 7.25}, "sites": [["Yb", "2a", 0, 0, 0], ["Cu", "6b", 0, 0.5, 0.5], ["Mn", "8c", 0.25, 0.25, 0.25], ["O", "24g", 0, 0.1784, 0.2978]], "relaxed_in": "r²SCAN+U (U = 3 eV on Cu and 1.7 eV on Mn)", "starting_structure": "a calculated one from the Materials Project"}, "ground_state": {"method": "r²SCAN+U", "program": "our DFT code", "energy_above_hull_meV_per_atom": 14, "magnetic_order": "ferrimagnetic"}, "notes_on_the_results": {"notes": ["Within 1.5 eV of the Fermi level the density of states, per eV and atom and averaged over about 0.1 eV, is highest (0.80) at the lower end of that range. Within 1.5 eV of the Fermi level it is lowest (0.012) at −0.55 eV.", "The remaining notes are on the crystal's structure and ground state.", "In its magnetic order, a distortion strains the crystal by up to 0.5%, which is averaged out in the structure that is given.", "The electrons with a U may settle in several states, and this is the lowest that a search found in this cell.", "The crystal comes out as a metal with its U, which suits insulators: a U favours moments, and an order of charges or orbitals that would open a gap can be missed."]}, "run_times": {"this_property": ["Our DFT code, r²SCAN+U single point with density of states (20 atoms, 7×7×7 k-mesh, 13×13×13 k-mesh for the density of states, spin-polarised): 2.5 min on 16 vCPUs (AMD EPYC)."]}}